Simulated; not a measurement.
{"formula": "MnSbF4", "space_group": "I4_1/amd", "property": "orbital make-up of the electronic states", "method": {"name": "r²SCAN+U (U = 1.7 eV on Mn), with Löwdin's projections of the states", "program": "our DFT code", "known_error": "In our tests on eleven compounds of Cr to Ni, VASP's U, which acts on other orbitals than our DFT code's, gave the d states 1 to 9 points more of the valence edge, in one made the lowest empty state another band's, and moved the d states' centre up by up to 0.4 eV and the anion's p down by up to 0.6 in the five where those were compared, while another choice of orbitals often changes a share by 10 to 60% of itself."}, "notes": ["Our DFT code projects the states on free atoms' orbitals, made orthogonal by Löwdin's method, and our own script averages over energy, so counts and shares are approximate.", "A shell's centre is the mean energy of the middle 80% of its filled states, over all its element's atoms, and its marks are the means around their 10% and 90% points. Its count includes its share of the bonds, so a formally empty shell has one too.", "What a shell has below the lowest energy that is counted, as in the 2s bands of N, O and F, is left out, so its count can be short.", "Energies are from the valence-band top, and states are counted down to −12 eV, or −17 for Sb 5s. A shell may have gaps between its marks, so its centre is a mean and needn't be a level. Weight in a distant band can pull a mark far out, and the centre too.", "The U lowers the filled states of the shell that it acts on and raises the empty ones, so these figures depend on its size.", "The shares of the highest filled and the lowest empty state are means over any states that are degenerate with them. Those within 0.3 eV can differ, since a flatter band nearby can outweigh that state.", "The rest of the states lies in shells that aren't named, such as most elements' outer s, or in no orbital, as between the atoms. Most metals' empty p shells aren't projected on, so their neighbours' counts and shares take in part of that weight.", "These states are calculated without spin–orbit coupling, which would split Sb 5p.", "The remaining notes are on the crystal's structure and ground state.", "In our tests on five chlorides and bromides, the gap in r²SCAN with a U was up to 1.5 eV too narrow. We have tested no fluoride, whose gap may be several eV too narrow.", "r²SCAN+U can choose the wrong magnetic order, or give one to a crystal that really has none."], "structure": {"origin_choice": 2, "cell": {"a": 8.003, "c": 5.961}, "sites": [["Mn", "4a", 0, 0.75, 0.125], ["Sb", "4b", 0, 0.25, 0.375], ["F", "16h", 0, 0.0136, 0.7375]], "relaxed_in": "r²SCAN+U (U = 1.7 eV on Mn)", "starting_structure": "a calculated one from the Alexandria database"}, "values": {"filled_shells": {"Mn 3d": {"electrons_per_atom": 5.2, "centre_eV": -3.92, "lower_mark_eV": -6.7, "upper_mark_eV": -2.6}, "Sb 5s": {"electrons_per_atom": 1.8, "centre_eV": -8.16, "lower_mark_eV": -11.0, "upper_mark_eV": -3.0}, "Sb 5p": {"electrons_per_atom": 1.6, "centre_eV": -4.47, "lower_mark_eV": -7.8, "upper_mark_eV": -0.4}, "F 2p": {"electrons_per_atom": 5.7, "centre_eV": -5.97, "lower_mark_eV": -7.9, "upper_mark_eV": -4.3}}, "shares_within_0.3_eV_of_the_valence_band_top_percent": {"Sb 5p": 72, "F 2p": 19, "Mn 3d": 4, "the rest": 5}, "shares_within_0.3_eV_of_the_conduction_band_bottom_percent": {"Sb 5p": 67, "F 2p": 15, "Mn 3d": 6, "the rest": 13}, "shares_of_the_highest_filled_state_percent": {"Sb 5p": 73, "F 2p": 21, "Mn 3d": 2, "the rest": 4}, "shares_of_the_lowest_empty_state_percent": {"Sb 5p": 70, "F 2p": 12, "Mn 3d": 5, "the rest": 12}}, "ground_state": {"method": "r²SCAN+U", "program": "our DFT code", "energy_above_hull_meV_per_atom": 373, "magnetic_order": "antiferromagnetic"}, "run_times": {"this_property": ["Our DFT code, r²SCAN+U single point with density of states (12 atoms, 6×6×6 k-mesh, 12×12×12 k-mesh for the density of states, spin-polarised): 53 s on 16 vCPUs (AMD EPYC)."]}}